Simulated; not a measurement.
{"formula": "Sm2Mn12P7", "space_group": "P-6", "property": "electric field gradients and quadrupole couplings", "method": {"name": "r²SCAN", "program": "our DFT code", "known_error": "In our tests on 74 crystals, none a known magnet or with a U, 83 quadrupole couplings lay typically 10% from the measured ones, but small ones can be far off, and in four salts with nearly degenerate d orbitals Fe's Mössbauer splittings were mostly 1.6 to 3 times too large."}, "notes": ["The gradients are for atoms at rest. Vzz is the tensor's principal value of largest size. A coupling is the size of eQVzz/h, for the isotope's tabulated quadrupole moment Q (Stone, IAEA, INDC(NDS)-0833, 2021). A site's number counts its element's sites in the structure's order.", "In our tests on five metals of lanthanides with 4f in the core, each relaxed in both codes, our DFT code's and VASP's gradients at atoms other than the lanthanide and Pt differed by up to a quarter, and small ones and their asymmetries by more.", "Any hyperfine field from the 4f moments of Sm is left out.", "The remaining notes are on the crystal's structure and ground state.", "Sm is calculated as trivalent, with its 4f electrons held in the core, so their moment and levels are left out. Its PAW file is pslibrary's, regenerated with an added f projector that was set by agreement with VASP.", "r²SCAN can give a metal moments that are too large, or that the real one lacks, and can choose the wrong order.", "r²SCAN's large moments on Mn made several metals' volumes over 5% too large in our tests."], "caution": "Some of these results are doubtful; see the notes after them.", "values": {"sites": {"Sm1": {"Vzz_1e21_V_per_m2": null}, "Sm2": {"Vzz_1e21_V_per_m2": null}, "Mn1": {"Vzz_1e21_V_per_m2": -1.39, "asymmetry": 1.0, "isotope": "55Mn", "quadrupole_coupling_size_MHz": 11.1, "highest_NQR_line_MHz": 2.94}, "Mn2": {"Vzz_1e21_V_per_m2": -2.04, "asymmetry": 0.69, "Vzz_axis": "at right angles to c", "isotope": "55Mn", "quadrupole_coupling_size_MHz": 16.3, "highest_NQR_line_MHz": 4.54}, "Mn3": {"Vzz_1e21_V_per_m2": 3.59, "asymmetry": 0.25, "Vzz_axis": "at right angles to c", "isotope": "55Mn", "quadrupole_coupling_size_MHz": 28.7, "highest_NQR_line_MHz": 8.5}, "Mn4": {"Vzz_1e21_V_per_m2": -1.29, "asymmetry": 0.21, "Vzz_axis": "at right angles to c", "isotope": "55Mn", "quadrupole_coupling_size_MHz": 10.3, "highest_NQR_line_MHz": 3.06}, "P1": {"Vzz_1e21_V_per_m2": 3.42, "asymmetry": 0.09}, "P2": {"Vzz_1e21_V_per_m2": 1.76, "asymmetry": 0.09}, "P3": {"Vzz_1e21_V_per_m2": 1.53, "asymmetry": 0.87}}}, "structure": {"cell": {"a": 9.708, "c": 3.717}, "sites": [["Sm", "1a", 0, 0, 0], ["Sm", "1d", "1/3", "2/3", 0.5], ["Mn", "3j", 0.0978, 0.3821, 0], ["Mn", "3j", 0.3929, 0.217, 0], ["Mn", "3k", 0.05, 0.7635, 0.5], ["Mn", "3k", 0.5377, 0.106, 0.5], ["P", "1e", "2/3", "1/3", 0], ["P", "3j", 0.0805, 0.6213, 0], ["P", "3k", 0.2518, 0.0447, 0.5]], "relaxed_in": "r²SCAN", "starting_structure": "a calculated one from the Materials Project"}, "ground_state": {"method": "r²SCAN", "program": "our DFT code", "energy_above_hull_meV_per_atom": 0, "magnetic_order_without_4f_moments": "antiferromagnetic"}, "notes_on_the_results": {"notes": ["In 10²¹ V/m², Vzz comes out as −1.58 (asymmetry 0.36) at Sm1 and −0.43 (asymmetry 0.92) at Sm2. That isn't given as a value, since the 4f electrons are frozen as a round shell, which leaves out their own gradient.", "By Löwdin's projections, Mn1's d orbitals hold 5.82 electrons, and dxy + dx²−y² − (dxz + dyz)/2 − dz² is −0.04, with z along the axis of Vzz; Mn2's d orbitals hold 5.86 electrons, and dxy + dx²−y² − (dxz + dyz)/2 − dz² is −0.06, with z along the axis of Vzz; Mn3's d orbitals hold 5.88 electrons, and dxy + dx²−y² − (dxz + dyz)/2 − dz² is +0.19, with z along the axis of Vzz. These counts move charge from anions to cations, so they compare only between sites with like neighbours, and to about 0.03 electron. A positive imbalance makes Vzz more positive, but uneven p orbitals, which aren't counted, often outweigh it.", "At P1, P2 and P3, a coarser mesh of k-points may change the gradient by up to a quarter, or by 0.04 × 10²¹ V/m² where it is small.", "The gradients are those of the magnetic state, whose order, uneven filling of the orbitals or slight distortion can give a site a gradient or an asymmetry that the structure's symmetry forbids. Where it makes a site's atoms differ, the largest is given. Vzz runs from ±1.07 to 1.39 at Mn1, from −2.04 to +1.05 at Mn2, from +1.96 to +3.59 at Mn3, from −1.29 to +1.19 at Mn4, from −0.80 to +1.76 at P2 and from −1.47 to +1.53 at P3. An NQR line leaves out the hyperfine field of that order, which would split it.", "Where the asymmetry is near 1, Vzz's sign and axis say little.", "The remaining notes are on the crystal's structure and ground state.", "A non-collinear magnetic order, of which none was calculated, is likely to be lower.", "In its magnetic order, a distortion strains the crystal by up to 0.2% and shifts atoms by up to 0.04 Å, which is averaged out in the structure that is given."]}, "run_times": {"this_property": ["Our DFT code, r²SCAN single point with electric field gradients, 2 runs (42 atoms, spin-polarised): 5.0 min (96 k-points) and 17 min (160 k-points) on 16 vCPUs (AMD EPYC).", "Our DFT code, r²SCAN single point (42 atoms, 160 k-points, spin-polarised): 16 min on 16 vCPUs (AMD EPYC).", "Together these used 10 vCPU-hours."]}}